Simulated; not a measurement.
{"formula": "Sr4AuN2", "space_group": "Cmcm", "property": "optical response and colour of a metal", "method": {"name": "r²SCAN+rVV10", "program": "dft", "known_error": "In our tests on 21 metals, its reflectance near 633 nm missed the measured one by 4 percentage points in the median, but by 19 to 28 in copper, TiN and AuAl₂, and in an earlier test by 38 in VN."}, "notes": ["The spectrum is that of independent particles, without local fields or spin–orbit coupling. The free electrons' damping isn't calculated, but taken as 0.1 eV. The transitions between bands are smeared by 0.1 eV, and their lifetimes, which would smooth peaks and dips, are left out.", "A reflectance is a flat surface's at normal incidence, and the colour is that of its mirror reflection in daylight. They and ε are means over polarisations. The film is free-standing and has that mean ε, and the sunlight is AM1.5G. The sphere is far smaller than the wavelength, and a value for a range is a mean over photon energy. The dip is the lowest clear local minimum from 390 to 750 nm, and its place is only rough.", "The lowest plasmon is taken as the first energy at which ε₁ rises through zero with an ε₂ under 2, or under 5 if that zero is sharp. The strongest peak of energy loss can lie far higher."], "values": {"unscreened_plasma_energy_of_free_electrons_eV": 2.39, "least_unscreened_plasma_energy_over_polarisations_eV": 1.16, "polarisation_of_plasmon_and_onset": "along a", "lowest_plasmon_eV": 1.09, "interband_onset_eV": null, "width_of_clear_window_above_plasmon_eV": 0.0, "reflectance_percent": {"450 nm": 33, "550 nm": 32, "633 nm": 36, "650 nm": 35}, "permittivity_at_633_nm": {"ε1": 5.1, "ε2": 9.8}, "dip_in_reflectance": {"wavelength_nm": 530, "reflectance_percent": 31}, "interband_ε2": {"0.5 eV": 6.7, "0.75 eV": 2.9, "1 eV": 2.6, "1.25 eV": 3.5, "1.5 eV": 7.9, "2 eV": 9.9, "3 eV": 4.7, "5 eV": 4.4}, "colour_CIELAB": {"L*": 65, "a*": 3, "b*": 2, "C*": 4}, "sunlight_absorbed_by_an_opaque_piece_percent": 66, "daylight_through_a_10_nm_film_percent": 47, "width_of_hyperbolic_range_eV": 0.24, "absorption_of_a_small_sphere_in_water_um2_per_um3": {"400 to 700 nm": 23, "700 to 1350 nm": 7.6}, "mean_interband_ε2_from_800_to_2500_nm": 4.0}, "structure": {"cell": {"a": 3.924, "b": 12.901, "c": 13.458}, "sites": [["Sr", "4a", 0, 0, 0], ["Sr", "4c", 0, 0.4275, 0.25], ["Sr", "8f", 0, 0.2618, 0.5997], ["Au", "4c", 0, 0.1166, 0.25], ["N", "8f", 0, 0.3629, 0.0665]], "relaxed_in": "r²SCAN+rVV10", "starting_structure": "a calculated one from the Alexandria database"}, "ground_state": {"method": "r²SCAN+rVV10", "program": "dft", "energy_above_hull_meV_per_atom": 76, "magnetic_order": "none"}, "notes_on_the_results": {"notes": ["The free electrons' plasma energy is 2.39 eV (3.5 along a, 1.8 along b and 1.2 along c). The plasmon is given for light polarised along a, where the crystal conducts best. With the transitions between bands, the lowest plasmon lies at 1.09 eV, where that polarisation's ε₁ rises through zero and ε₂, with the free electrons' part, is 2.4. With such a loss a zero counts only if its width is under a fifth of its energy, and this one's width is 0.15 eV, which depends on the assumed damping. By axis, the lowest plasmons are: 1.09 eV along a, none under 8 eV (a zero at 0.76 eV is too damped) along b and 6.08 eV (a zero at 0.20 eV is too damped) along c.", "Up to 8 eV, the mean ε₂ of the transitions between bands has local peaks of 9.9 at 2.0 eV and 5.4 at 5.3 eV. For light polarised along a, the ε₂ of the transitions between bands is already over 1 at 0.3 eV, the lowest energy that is looked at, so no onset is given. It is over 1 at the plasmon, so no clear window, in which it would stay under 1, opens there.", "At 633 nm, depending on the polarisation, it reflects 31% along a, 38% along b and 40% along c, a contrast of 9 points.", "Between 0.5 and 5 eV, a small sphere of it in water absorbs with its most prominent peak at 0.99 eV, where its cross-section for each volume is 15 μm² per μm³ and ε is −3.0 + 3.0i for the polarisation that absorbs most. By 5 eV that cross-section has risen further, to 39. The sphere's plasmon needs ε₁ near −3.5 and a small ε₂.", "From 0.75 eV to 0.99 eV the crystal is hyperbolic: ε₁ is negative for one polarisation and positive for another, and in both larger in size than ε₂. The loss matters least at 0.84 eV, where ε is −7.5 + 4.1i along a, 2.1 + 5.3i along b and 4.7 + 2.6i along c. Its lower end is set by the positive ε₁, and just beyond it ε is 3.4 + 3.6i along c. Its upper end is set by the negative ε₁, and just beyond it ε is −2.8 + 2.9i along a."]}, "run_times": {"this_property": ["r²SCAN+rVV10 single point with independent-particle optics (14 atoms, 192 k-points, 206 bands, k·p interpolation between the k-points): 84 s on 16 vCPUs (AMD EPYC)."]}}